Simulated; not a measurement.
{"formula": "LiSr2Pt4Si3", "space_group": "P-4m2", "property": "optical response and colour of a metal", "method": {"name": "r²SCAN", "program": "dft", "known_error": "In our tests on 21 metals, its reflectance near 633 nm missed the measured one by 4 percentage points in the median, but by 19 to 28 in copper, TiN and AuAl₂, and in an earlier test by 38 in VN."}, "notes": ["The spectrum is that of independent particles, without local fields or spin–orbit coupling. The free electrons' damping isn't calculated, but taken as 0.1 eV. The transitions between bands are smeared by 0.1 eV, and their lifetimes, which would smooth peaks and dips, are left out.", "A reflectance is a flat surface's at normal incidence, and the colour is that of its mirror reflection in daylight. They and ε are means over polarisations. The film is free-standing and has that mean ε, and the sunlight is AM1.5G. The sphere is far smaller than the wavelength, and a value for a range is a mean over photon energy. The dip is the lowest clear local minimum from 390 to 750 nm, and its place is only rough.", "The lowest plasmon is taken as the first energy at which ε₁ rises through zero with an ε₂ under 2, or under 5 if that zero is sharp. The strongest peak of energy loss can lie far higher. Over 8 eV ε₁ often grazes zero, so the plasmon can be many eV wide, and another zero could have counted. Its energy hasn't been tested against measurement."], "values": {"unscreened_plasma_energy_of_free_electrons_eV": 4.25, "least_unscreened_plasma_energy_over_polarisations_eV": 3.33, "polarisation_of_plasmon_and_onset": "across c", "lowest_plasmon_eV": 15.01, "interband_onset_eV": null, "reflectance_percent": {"450 nm": 46, "550 nm": 49, "633 nm": 56, "650 nm": 57}, "permittivity_at_633_nm": {"ε1": -7.4, "ε2": 10}, "dip_in_reflectance": {"wavelength_nm": 400, "reflectance_percent": 36}, "interband_ε2": {"0.5 eV": 80, "0.75 eV": 42, "1 eV": 32, "1.25 eV": 20, "1.5 eV": 20, "2 eV": 9.2, "3 eV": 7.8, "5 eV": 5.3}, "plasmonic_quality_−ε1/ε2_at_633_nm": 0.71, "colour_CIELAB": {"L*": 76, "a*": 1, "b*": 5, "C*": 5}, "sunlight_absorbed_by_an_opaque_piece_percent": 39, "daylight_through_a_10_nm_film_percent": 44, "width_of_hyperbolic_range_eV": 0.0, "absorption_of_a_small_sphere_in_water_um2_per_um3": {"400 to 700 nm": 27, "700 to 1350 nm": 7.2}, "mean_interband_ε2_from_800_to_2500_nm": 35}, "structure": {"cell": {"a": 4.274, "c": 10.033}, "sites": [["Li", "1a", 0, 0, 0], ["Sr", "2g", 0, 0.5, 0.2443], ["Pt", "1c", 0.5, 0.5, 0.5], ["Pt", "1d", 0, 0, 0.5], ["Pt", "2g", 0, 0.5, 0.8681], ["Si", "1b", 0.5, 0.5, 0], ["Si", "2g", 0, 0.5, 0.625]], "relaxed_in": "r²SCAN", "starting_structure": "a calculated one from the Alexandria database"}, "ground_state": {"method": "r²SCAN", "program": "dft", "energy_above_hull_meV_per_atom": 20, "magnetic_order": "none"}, "notes_on_the_results": {"notes": ["The free electrons' plasma energy is 4.25 eV (4.6 across c and 3.3 along c). The plasmon is given for light polarised across c, where the crystal conducts best. That polarisation's ε₁ first rises through zero at 2.09 eV, but with an ε₂ of 7.5 that is too damped to count as a plasmon. The lowest zero that is sharp, or has little loss, is the plasmon at 15.01 eV. By axis, the lowest plasmons are: none under 8 eV (a zero at 2.09 eV is too damped) across c and 3.07 eV (a zero at 0.80 eV is too damped) along c.", "For light polarised across c, the ε₂ of the transitions between bands is already over 1 at 0.3 eV, the lowest energy that is looked at, so no onset is given. A clear window, in which it stays under 1 just above the plasmon, is looked for only where the plasmon lies under 5 eV.", "At 633 nm, by axis, ε is −2.2 + 8.5i across c and −18 + 14i along c. Depending on the polarisation, it reflects 46% across c and 77% along c, a contrast of 31 points.", "Between 0.5 and 5 eV, a small sphere of it in water absorbs with its most prominent peak at 2.88 eV, where its cross-section for each volume is 44 μm² per μm³ and ε is −2.7 + 3.6i for the polarisation that absorbs most. By 5 eV that cross-section has risen further, to 61. The sphere's plasmon needs ε₁ near −3.5 and a small ε₂.", "From 6.41 eV to 7.67 eV, ε₁ is negative for one polarisation and positive for another, and that is the widest of several such stretches. But to count as hyperbolic it has to be larger in size than ε₂ in both, and no such range is 0.05 eV wide. Within that stretch it comes nearest at 6.64 eV, where ε is 1.1 + 4.6i across c and −0.77 + 5.4i along c."]}, "run_times": {"this_property": ["r²SCAN single point with independent-particle optics (10 atoms, 294 k-points, 147-point k-mesh for the optics, 141 bands, k·p interpolation between the k-points): 99 s on 4 vCPUs (Intel Xeon)."]}}